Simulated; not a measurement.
{"formula": "Cs3ZnF6", "space_group": "C2/m", "property": "magnetic ground state among collinear orders", "method": {"name": "r²SCAN", "program": "dft", "known_error": "On oxides and halides that come out as metals without a U in our tests, it told rightly whether a magnet has a net moment or is an antiferromagnet in 25 of 44, and gave moments to 32 of 38 that have no magnetic order. Its competing phases and elements may have used any of our builds. Put on one zero, their energies agreed within 0.13 meV per atom in nine of ten, but about one magnetic run in fifty ended in another state."}, "notes": ["The moments are spins alone, and a site's is that within a sphere whose radius is about 0.4 of its atom's shortest bond.", "A label such as Cs1 counts that element's sites, in the structure's order.", "Without a U, r²SCAN can turn an insulating oxide or halide with moments into a metal.", "r²SCAN can give a metal moments that are too large, or that the real one lacks, and can choose the wrong order."], "caution": "Some of these results are doubtful; see the notes after them.", "structure": {"cell": {"a": 11.427, "b": 6.547, "c": 6.731, "beta": 124.96}, "sites": [["Cs", "2a", 0, 0, 0], ["Cs", "4i", 0.2457, 0, 0.743], ["Zn", "2d", 0, 0.5, 0.5], ["F", "4i", 0.2954, 0, 0.25], ["F", "8j", 0.0258, 0.2896, 0.3235]], "relaxed_in": "r²SCAN", "starting_structure": "a calculated one from the Open Quantum Materials Database"}, "values": {"magnetic_order": "ferromagnetic", "kind_of_order_is_decided_in_this_method": false, "net_moment_μB_per_formula_unit": 1.0, "magnetisation_T": 0.056, "site_moments_μB": {"Cs1": 0.04, "Zn": 0.26, "F2": 0.12, "F1": 0.12}, "spin_polarisation_at_fermi_level_percent": -100, "whole_band_gap_of_the_insulating_spin_eV": 6.77, "list_of_orders": [{"order": "parallel spins", "energy_meV_per_magnetic_atom": 0}, {"order": "spins opposed in none of the Zn–Zn pairs at 6.55 Å, all at 6.59 Å, all at 6.68 Å and none at 6.73 Å", "energy_meV_per_magnetic_atom": 0.8}, {"order": "spins opposed in all of the Zn–Zn pairs at 6.55 Å, half at 6.59 Å, half at 6.68 Å and all at 6.73 Å", "energy_meV_per_magnetic_atom": 0.9}, {"order": "spins opposed in none of the Zn–Zn pairs at 6.55 Å, none at 6.59 Å, half at 6.68 Å and half at 6.73 Å", "energy_meV_per_magnetic_atom": 18.9}]}, "ground_state": {"method": "r²SCAN", "program": "dft", "energy_above_hull_meV_per_atom": 6}, "notes_on_the_results": {"notes": ["By their coarse meshes of k-points, the list's energies can be several meV off.", "The polarisation is averaged over about 0.1 eV, and is negative since it favours the minority spin.", "The crystal's relaxation began in space group P-1 with 10 atoms in the primitive cell, and ended within 0.03 Å of the higher symmetry of space group C2/m.", "The magnetic order is undecided, since the lowest states are too close to rank with confidence. One of them has opposed spins and no net moment, and the values are for another.", "This is the lowest state found from eight collinear starts. The list's distances and energies, per Zn, are from rougher runs with fewer k-points, on the structure relaxed from parallel spins. With the two compared states relaxed and with the full k-points, the best other state lies 1.1 meV per Zn higher. The list leaves out further states, from +63 up.", "It is a half-metal, with its gap in the majority spin."]}}